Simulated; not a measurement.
{"series": "dissociative adsorption, as the cover of the other sites changes (reaction: H₂O(g) → OH* + H*; crystal: Si; face: (001)-2×1; at neighbouring atoms of two dimers in one row (bare Si and bare Si))", "what_changes": "the cover of the other sites", "about": "These values are gathered from the members' own records, and the series may have further members that aren't given here. A pair of members is compared in the methods that have both. The methods disagree on it if two put it in opposite orders, each by more than any stated margin, and it's otherwise too close to tell if one is within that margin. Signs are counted likewise. A percentage is null where the mean size is within the margin. Agreement between methods doesn't show that they're right.", "quantities": [{"quantity": "the barrier from the lowest earlier minimum on the surface to the saddle, in eV", "methods_and_checks": ["Plane-wave PAW DFT on slabs in the DFT code, with no zero-point terms. A learned potential proposed the structures, r²SCAN+rVV10 converged them, and any other method is a single point on those. This sort of step missed our check against measurements. Against 3 measured activation energies of hydrides' and HCl's sticking on Si(001) and Ge(001), with zero-point terms added and the lowest of our mechanisms for each, r²SCAN+rVV10 was off by 0.33 eV on average (98% of their mean size), and too low in each. On the same structures the error was 0.26 eV (77%) in HSE06-D3(BJ), 0.21 eV (62%) in rev-vdW-DF2, 0.19 eV (57%) in RPBE. An apparent activation energy of sticking is only a rough measure of the saddle's energy from the gas. RPBE has no dispersion term, so can put a state that dispersion binds, as it does a large adsorbed molecule, far too high. The methods' agreement is therefore also counted without it."], "members": [{"member": "H", "r²SCAN+rVV10": 0.04, "HSE06-D3(BJ)": 0.1, "rev-vdW-DF2": 0.05, "RPBE": 0.07, "ωB97M-V": 0.16}, {"member": "none", "note": "Its own record lists a doubt.", "r²SCAN+rVV10": 0.3, "HSE06-D3(BJ)": 0.42, "rev-vdW-DF2": 0.27, "RPBE": 0.33}], "agreement": {"margin": 0.03, "all methods but RPBE": {"on_each_member's_sign": {"agree": 2, "disagree": 0}, "on_each_pair's_order": {"agree": 1, "disagree": 0}}, "all methods": {"on_each_member's_sign": {"agree": 2, "disagree": 0}, "on_each_pair's_order": {"agree": 1, "disagree": 0}}, "HSE06-D3(BJ) against r²SCAN+rVV10": {"on_each_member's_sign": {"agree": 2, "disagree": 0}, "on_each_pair's_order": {"agree": 1, "disagree": 0}, "mean_difference": 0.09, "mean_absolute_difference_as_percent_of_the_mean_size": 52.9, "mean_absolute_difference_in_changes_between_members_as_percent_of_their_mean_size": 23.1}, "rev-vdW-DF2 against r²SCAN+rVV10": {"on_each_member's_sign": {"agree": 2, "disagree": 0}, "on_each_pair's_order": {"agree": 1, "disagree": 0}, "mean_difference": -0.01, "mean_absolute_difference_as_percent_of_the_mean_size": 11.8, "mean_absolute_difference_in_changes_between_members_as_percent_of_their_mean_size": 15.4}, "RPBE against r²SCAN+rVV10": {"on_each_member's_sign": {"agree": 2, "disagree": 0}, "on_each_pair's_order": {"agree": 1, "disagree": 0}, "mean_difference": 0.03, "mean_absolute_difference_as_percent_of_the_mean_size": 17.6, "mean_absolute_difference_in_changes_between_members_as_percent_of_their_mean_size": 0.0}}}, {"quantity": "the largest rise on the whole way from the reactants to the products, any desorption included, in eV", "methods_and_checks": ["Plane-wave PAW DFT on slabs in the DFT code, with no zero-point terms. A learned potential proposed the structures, r²SCAN+rVV10 converged them, and any other method is a single point on those. This sort of step missed our check against measurements. Against 3 measured activation energies of hydrides' and HCl's sticking on Si(001) and Ge(001), with zero-point terms added and the lowest of our mechanisms for each, r²SCAN+rVV10 was off by 0.33 eV on average (98% of their mean size), and too low in each. On the same structures the error was 0.26 eV (77%) in HSE06-D3(BJ), 0.21 eV (62%) in rev-vdW-DF2, 0.19 eV (57%) in RPBE. An apparent activation energy of sticking is only a rough measure of the saddle's energy from the gas. RPBE has no dispersion term, so can put a state that dispersion binds, as it does a large adsorbed molecule, far too high. The methods' agreement is therefore also counted without it."], "members": [{"member": "H", "r²SCAN+rVV10": 0.04, "HSE06-D3(BJ)": 0.1, "rev-vdW-DF2": 0.05, "RPBE": 0.07, "ωB97M-V": 0.16}, {"member": "none", "note": "Its own record lists a doubt.", "r²SCAN+rVV10": 0.3, "HSE06-D3(BJ)": 0.42, "rev-vdW-DF2": 0.27, "RPBE": 0.33}], "agreement": {"margin": 0.03, "all methods but RPBE": {"on_each_member's_sign": {"agree": 2, "disagree": 0}, "on_each_pair's_order": {"agree": 1, "disagree": 0}}, "all methods": {"on_each_member's_sign": {"agree": 2, "disagree": 0}, "on_each_pair's_order": {"agree": 1, "disagree": 0}}, "HSE06-D3(BJ) against r²SCAN+rVV10": {"on_each_member's_sign": {"agree": 2, "disagree": 0}, "on_each_pair's_order": {"agree": 1, "disagree": 0}, "mean_difference": 0.09, "mean_absolute_difference_as_percent_of_the_mean_size": 52.9, "mean_absolute_difference_in_changes_between_members_as_percent_of_their_mean_size": 23.1}, "rev-vdW-DF2 against r²SCAN+rVV10": {"on_each_member's_sign": {"agree": 2, "disagree": 0}, "on_each_pair's_order": {"agree": 1, "disagree": 0}, "mean_difference": -0.01, "mean_absolute_difference_as_percent_of_the_mean_size": 11.8, "mean_absolute_difference_in_changes_between_members_as_percent_of_their_mean_size": 15.4}, "RPBE against r²SCAN+rVV10": {"on_each_member's_sign": {"agree": 2, "disagree": 0}, "on_each_pair's_order": {"agree": 1, "disagree": 0}, "mean_difference": 0.03, "mean_absolute_difference_as_percent_of_the_mean_size": 17.6, "mean_absolute_difference_in_changes_between_members_as_percent_of_their_mean_size": 0.0}}}, {"quantity": "the saddle's energy from the gas, in eV", "methods_and_checks": ["Plane-wave PAW DFT on slabs in the DFT code, with no zero-point terms. A learned potential proposed the structures, r²SCAN+rVV10 converged them, and any other method is a single point on those. This sort of step missed our check against measurements. Against 3 measured activation energies of hydrides' and HCl's sticking on Si(001) and Ge(001), with zero-point terms added and the lowest of our mechanisms for each, r²SCAN+rVV10 was off by 0.33 eV on average (98% of their mean size), and too low in each. On the same structures the error was 0.26 eV (77%) in HSE06-D3(BJ), 0.21 eV (62%) in rev-vdW-DF2, 0.19 eV (57%) in RPBE. An apparent activation energy of sticking is only a rough measure of the saddle's energy from the gas. RPBE has no dispersion term, so can put a state that dispersion binds, as it does a large adsorbed molecule, far too high. The methods' agreement is therefore also counted without it."], "members": [{"member": "H", "r²SCAN+rVV10": -0.65, "HSE06-D3(BJ)": -0.59, "rev-vdW-DF2": -0.75, "RPBE": -0.34, "ωB97M-V": -0.81}, {"member": "none", "note": "Its own record lists a doubt.", "r²SCAN+rVV10": -0.65, "HSE06-D3(BJ)": -0.47, "rev-vdW-DF2": -0.52, "RPBE": -0.11}], "agreement": {"margin": 0.03, "all methods but RPBE": {"on_each_member's_sign": {"agree": 2, "disagree": 0}, "on_each_pair's_order": {"agree": 0, "disagree": 0, "too_close_to_tell": 1}}, "all methods": {"on_each_member's_sign": {"agree": 2, "disagree": 0}, "on_each_pair's_order": {"agree": 0, "disagree": 0, "too_close_to_tell": 1}}, "HSE06-D3(BJ) against r²SCAN+rVV10": {"on_each_member's_sign": {"agree": 2, "disagree": 0}, "on_each_pair's_order": {"agree": 0, "disagree": 0, "too_close_to_tell": 1}, "mean_difference": 0.12, "mean_absolute_difference_as_percent_of_the_mean_size": 18.5, "mean_absolute_difference_in_changes_between_members_as_percent_of_their_mean_size": null}, "rev-vdW-DF2 against r²SCAN+rVV10": {"on_each_member's_sign": {"agree": 2, "disagree": 0}, "on_each_pair's_order": {"agree": 0, "disagree": 0, "too_close_to_tell": 1}, "mean_difference": 0.015, "mean_absolute_difference_as_percent_of_the_mean_size": 17.7, "mean_absolute_difference_in_changes_between_members_as_percent_of_their_mean_size": null}, "RPBE against r²SCAN+rVV10": {"on_each_member's_sign": {"agree": 2, "disagree": 0}, "on_each_pair's_order": {"agree": 0, "disagree": 0, "too_close_to_tell": 1}, "mean_difference": 0.425, "mean_absolute_difference_as_percent_of_the_mean_size": 65.4, "mean_absolute_difference_in_changes_between_members_as_percent_of_their_mean_size": null}}}, {"quantity": "the adsorption energy, in eV", "methods_and_checks": ["Plane-wave PAW DFT on slabs in the DFT code, with no zero-point terms. A learned potential proposed the structures, r²SCAN+rVV10 converged them, and any other method is a single point on those. This sort of step missed our check against measurements. Against 3 measured activation energies of hydrides' and HCl's sticking on Si(001) and Ge(001), with zero-point terms added and the lowest of our mechanisms for each, r²SCAN+rVV10 was off by 0.33 eV on average (98% of their mean size), and too low in each. On the same structures the error was 0.26 eV (77%) in HSE06-D3(BJ), 0.21 eV (62%) in rev-vdW-DF2, 0.19 eV (57%) in RPBE. An apparent activation energy of sticking is only a rough measure of the saddle's energy from the gas. RPBE has no dispersion term, so can put a state that dispersion binds, as it does a large adsorbed molecule, far too high. The methods' agreement is therefore also counted without it."], "members": [{"member": "H", "r²SCAN+rVV10": -0.7, "HSE06-D3(BJ)": -0.69, "rev-vdW-DF2": -0.8, "RPBE": -0.42, "ωB97M-V": -0.97}, {"member": "none", "note": "Its own record lists a doubt.", "r²SCAN+rVV10": -0.94, "HSE06-D3(BJ)": -0.89, "rev-vdW-DF2": -0.79, "RPBE": -0.45}], "agreement": {"margin": 0.03, "all methods but RPBE": {"on_each_member's_sign": {"agree": 2, "disagree": 0}, "on_each_pair's_order": {"agree": 0, "disagree": 0, "too_close_to_tell": 1}}, "all methods": {"on_each_member's_sign": {"agree": 2, "disagree": 0}, "on_each_pair's_order": {"agree": 0, "disagree": 0, "too_close_to_tell": 1}}, "HSE06-D3(BJ) against r²SCAN+rVV10": {"on_each_member's_sign": {"agree": 2, "disagree": 0}, "on_each_pair's_order": {"agree": 1, "disagree": 0}, "mean_difference": 0.03, "mean_absolute_difference_as_percent_of_the_mean_size": 3.7, "mean_absolute_difference_in_changes_between_members_as_percent_of_their_mean_size": 16.7}, "rev-vdW-DF2 against r²SCAN+rVV10": {"on_each_member's_sign": {"agree": 2, "disagree": 0}, "on_each_pair's_order": {"agree": 0, "disagree": 0, "too_close_to_tell": 1}, "mean_difference": 0.025, "mean_absolute_difference_as_percent_of_the_mean_size": 15.2, "mean_absolute_difference_in_changes_between_members_as_percent_of_their_mean_size": 104.2}, "RPBE against r²SCAN+rVV10": {"on_each_member's_sign": {"agree": 2, "disagree": 0}, "on_each_pair's_order": {"agree": 0, "disagree": 0, "too_close_to_tell": 1}, "mean_difference": 0.385, "mean_absolute_difference_as_percent_of_the_mean_size": 47.0, "mean_absolute_difference_in_changes_between_members_as_percent_of_their_mean_size": 87.5}}}, {"quantity": "the reaction energy, in eV", "methods_and_checks": ["Plane-wave PAW DFT on slabs in the DFT code, with no zero-point terms. A learned potential proposed the structures, r²SCAN+rVV10 converged them, and any other method is a single point on those. This sort of step missed our check against measurements. Against 3 measured activation energies of hydrides' and HCl's sticking on Si(001) and Ge(001), with zero-point terms added and the lowest of our mechanisms for each, r²SCAN+rVV10 was off by 0.33 eV on average (98% of their mean size), and too low in each. On the same structures the error was 0.26 eV (77%) in HSE06-D3(BJ), 0.21 eV (62%) in rev-vdW-DF2, 0.19 eV (57%) in RPBE. An apparent activation energy of sticking is only a rough measure of the saddle's energy from the gas. RPBE has no dispersion term, so can put a state that dispersion binds, as it does a large adsorbed molecule, far too high. The methods' agreement is therefore also counted without it."], "members": [{"member": "H", "r²SCAN+rVV10": -2.9, "HSE06-D3(BJ)": -2.78, "rev-vdW-DF2": -2.81, "RPBE": -2.47, "ωB97M-V": -3.23}, {"member": "none", "note": "Its own record lists a doubt.", "r²SCAN+rVV10": -2.62, "HSE06-D3(BJ)": -2.38, "rev-vdW-DF2": -2.14, "RPBE": -1.81}], "agreement": {"margin": 0.03, "all methods but RPBE": {"on_each_member's_sign": {"agree": 2, "disagree": 0}, "on_each_pair's_order": {"agree": 1, "disagree": 0}}, "all methods": {"on_each_member's_sign": {"agree": 2, "disagree": 0}, "on_each_pair's_order": {"agree": 1, "disagree": 0}}, "HSE06-D3(BJ) against r²SCAN+rVV10": {"on_each_member's_sign": {"agree": 2, "disagree": 0}, "on_each_pair's_order": {"agree": 1, "disagree": 0}, "mean_difference": 0.18, "mean_absolute_difference_as_percent_of_the_mean_size": 6.5, "mean_absolute_difference_in_changes_between_members_as_percent_of_their_mean_size": 42.9}, "rev-vdW-DF2 against r²SCAN+rVV10": {"on_each_member's_sign": {"agree": 2, "disagree": 0}, "on_each_pair's_order": {"agree": 1, "disagree": 0}, "mean_difference": 0.285, "mean_absolute_difference_as_percent_of_the_mean_size": 10.3, "mean_absolute_difference_in_changes_between_members_as_percent_of_their_mean_size": 139.3}, "RPBE against r²SCAN+rVV10": {"on_each_member's_sign": {"agree": 2, "disagree": 0}, "on_each_pair's_order": {"agree": 1, "disagree": 0}, "mean_difference": 0.62, "mean_absolute_difference_as_percent_of_the_mean_size": 22.5, "mean_absolute_difference_in_changes_between_members_as_percent_of_their_mean_size": 135.7}}}]}